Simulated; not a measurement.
{"series": "Interstitial O at the dislocations of Ge", "what_changes": "the dislocation", "about": "These values are gathered from the members' own records, and the series may have further members that aren't given here. A pair of members is compared in the methods that have both. The methods disagree on it if two put it in opposite orders, each by more than any stated margin, and it's otherwise too close to tell if one is within that margin. Signs are counted likewise. A percentage is null where the mean size is within the margin. Agreement between methods doesn't show that they're right.", "quantities": [{"quantity": "the binding energy at the best place found, with the Fermi level at mid-gap unless a note says otherwise, in eV (positive for attraction)", "methods_and_checks": ["Plane-wave PAW DFT, on periodic arrays of dislocations 1 to 4 nm apart. r²SCAN relaxed the structures, and the other methods are single points. This kind of calculation missed its small check against measurements. In Si, r²SCAN binds neutral O 44% and neutral B 90% more strongly than measured, and neutral Au 53% more weakly, though measurements average over sites. A weaker check of sites, mostly against images of nitride alloys, passed with 9 of 10: in eight cases in GaN, AlN and diamond (four from one experiment) r²SCAN puts the solute on the observed side of the core, as its size alone would, and in GaN it picks the dislocation that gathers more Al, but not the one that gathers more Mg. Binding energies in other hosts, and the charge levels, are unchecked."], "members": [{"member": "30° Shockley partial", "note": "Its record lists doubts.", "r²SCAN": 0.81, "HSE06": 0.83, "dielectric-dependent r²SCAN hybrid": 0.83}, {"member": "90° Shockley partial (double period)", "note": "Its record lists doubts.", "r²SCAN": 0.95, "HSE06": 0.98, "dielectric-dependent r²SCAN hybrid": 0.98}, {"member": "90° Shockley partial (single period)", "note": "Its record lists doubts.", "r²SCAN": 0.9, "HSE06": 0.91, "dielectric-dependent r²SCAN hybrid": 0.91}, {"member": "Lomer edge dislocation", "note": "Its Fermi level is 12% of the way up the gap. In r²SCAN the clean cell would itself take up charge at that Fermi level, so the neutral line isn't the true reference there. Its record lists other doubts.", "r²SCAN": 1.25, "HSE06": 1.31, "dielectric-dependent r²SCAN hybrid": 1.28}, {"member": "perfect screw dislocation (glide set)", "note": "Its Fermi level is 48% of the way up the gap. In r²SCAN the clean cell would itself take up charge at that Fermi level, so the neutral line isn't the true reference there. Its record lists other doubts.", "r²SCAN": 1.28, "HSE06": 1.31, "dielectric-dependent r²SCAN hybrid": 1.31}], "agreement": {"margin": 0.03, "all methods": {"on_each_member's_sign": {"agree": 5, "disagree": 0}, "on_each_pair's_order": {"agree": 9, "disagree": 0, "too_close_to_tell": 1}}, "HSE06 against r²SCAN": {"on_each_member's_sign": {"agree": 5, "disagree": 0}, "on_each_pair's_order": {"agree": 9, "disagree": 0, "too_close_to_tell": 1}, "mean_difference": 0.03, "mean_absolute_difference_as_percent_of_the_mean_size": 2.9, "mean_absolute_difference_in_changes_between_members_as_percent_of_their_mean_size": 8.5}, "dielectric-dependent r²SCAN hybrid against r²SCAN": {"on_each_member's_sign": {"agree": 5, "disagree": 0}, "on_each_pair's_order": {"agree": 9, "disagree": 0, "too_close_to_tell": 1}, "mean_difference": 0.024, "mean_absolute_difference_as_percent_of_the_mean_size": 2.3, "mean_absolute_difference_in_changes_between_members_as_percent_of_their_mean_size": 3.9}}}]}